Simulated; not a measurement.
{"formula": "Ni3Sn", "space_group": "Pmmn", "property": "surface energy and work function", "of": {"face": "(0 1 0)", "termination": "half a plane of NiSn, with 2 Ni at 1.32 Å beneath it as cut"}, "method": {"name": "r²SCAN on a slab", "program": "dft", "known_error": "In our r²SCAN tests, work functions were 0.2 eV too low on average and up to 0.7 (37 faces of 16 crystals), and five elements' mean surface energies within 21% of measurement; compounds' are untested."}, "notes": ["The slab has no spin, so any moment that Ni would take up at the face is left out.", "The surface stress is rough: in our test on one face of a metal, it went from 0.8 to 1.9 N/m with the mesh and the thickness.", "The cut leaves half of one plane on each side, and a face that ends in a whole plane can have very different values.", "The cut breaks 31.6 Ni–Ni (2.51 to 2.72 Å) and 31.6 Ni–Sn (2.59 to 2.64 Å) bonds per nm², for the two new faces together.", "The slab is bare and stoichiometric. A learned potential (PET-OMat) chose its cut and starting positions, from which r²SCAN relaxed it. A reconstruction may have been missed, and no other thickness was tried.", "The values leave out spin–orbit coupling.", "The remaining notes are on the crystal's structure and ground state.", "A real form can lie above another if it is made at high pressure or temperature. DFT can also misrank two forms, as r²SCAN puts rutile above anatase, and hcp Co above bcc."], "caution": "The crystal's structure or ground state is in some doubt; see the notes after the results.", "values": {"surface_energy_J_per_m2": 1.93, "work_function_eV": 4.62, "tensile_surface_stress_averaged_over_directions_N_per_m": 1.2, "outer_atoms_move_out_from_slab_middle_A": {"Ni": -0.23, "Sn": -0.03}}, "structure": {"origin_choice": 2, "cell": {"a": 4.226, "b": 5.279, "c": 4.494}, "sites": [["Ni", "2a", 0.25, 0.25, 0.1958], ["Ni", "4e", 0.25, 0.5022, 0.6691], ["Sn", "2b", 0.25, 0.75, 0.1708]], "relaxed_in": "r²SCAN", "starting_structure": "a calculated one from the Materials Project", "slab": {"atoms": 48, "thickness_A": 15.8, "surface_cell": {"a": 4.23, "b": 8.99, "gamma": 90.0}}}, "ground_state": {"method": "r²SCAN", "program": "dft", "energy_above_hull_meV_per_atom": 14, "magnetic_order": "none"}, "notes_on_the_results": {"notes": ["Another cut of this face gives 1.97 J/m², as the mean of its two sides.", "Another cut of this face gives 1.88 J/m².", "The remaining notes are on the crystal's structure and ground state.", "Another structure of this formula, a measured one (COD 9014799) in space group Pm-3m, lies 9 meV per atom below the crystal."]}, "run_times": {"this_property": ["The learned potential PET-OMat, first guess at the structure, which DFT may not use (8 atoms): 10 s on 4 vCPUs (AMD EPYC).", "The learned potential PET-OMat, screening and relaxations of candidate slabs, 3 runs (at most 112 atoms): from 18 s (1 face) to 87 s (12 faces) on 16 vCPUs (Intel Xeon), summing to 2.3 min.", "r²SCAN relaxation in a fixed cell, 5 runs (cell with vacuum): from 21 s (24 atoms, 63 k-points, 4 steps) to 2.1 min (48 atoms, 45 k-points, 5 steps) on 16 vCPUs (AMD EPYC), summing to 4.8 min.", "r²SCAN single point, 9 runs: from 14 s (8 atoms, 13×13×13 k-mesh) to 2.9 min (48 atoms, 91 k-points, cell with vacuum) on 16 vCPUs (AMD EPYC), summing to 7.5 min.", "Together these used 3.9 vCPU-hours.", "These runs were for 5 cuts of its faces together."]}}